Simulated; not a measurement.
{"formula": "BiSb3Te6", "space_group": "R3m", "property": "spin–orbit splittings at the band edges", "method": {"name": "r²SCAN with spin–orbit coupling", "program": "dft", "known_error": "In our tests on 11 semiconductors with no atom heavier than tellurium, r²SCAN's split-off energies were typically 5% under the measured ones (in Carrier and Wei, arXiv:cond-mat/0403409), while its gaps are usually too narrow, and its spin splittings have had only one test against measurement (Sakano et al., arXiv:1205.3005)."}, "notes": ["The bands, and so the gap, were made self-consistent with spin–orbit coupling, with no atom moved.", "Coordinates of k are in the reciprocal axes of the conventional cell.", "The remaining notes are on the crystal's structure and ground state.", "The ground state's two gaps alone don't show whether spin–orbit coupling has inverted the bands.", "Without spin–orbit coupling, the gap in r²SCAN+rVV10 of a compound of Pb, Bi or Po can be far wider than the real one, as it is in PbTe and Bi₂Te₃.", "With spin–orbit coupling a gap in r²SCAN+rVV10 is usually too narrow, unless the bands are inverted, so it needn't be nearer the real one than the gap without."], "caution": "Some of these results are doubtful; see the notes after them.", "values": {"r²SCAN_gap_without_the_coupling_eV": 0.4, "r²SCAN_gap_with_the_coupling_eV": 0.08, "valence_top_at": "near k = (0, 0.1, 0.66)", "conduction_bottom_at": "near k = (0.02, 0, 1.4)", "valence_spin_splitting_meV": 55, "conduction_spin_splitting_meV": 42, "conduction_spin_splitting_coefficient_α_eV_Å": 0.68}, "measured": ["Measured on Bi(SbTe2)3 (alloy, R-3m): band gap 0.17 eV (FTIR absorption edge)."], "structure": {"cell": {"a": 4.31, "c": 62.267}, "sites": [["Bi", "3a", 0, 0, 0], ["Sb", "3a", 0, 0, 0.1034], ["Sb", "3a", 0, 0, 0.4999], ["Sb", "3a", 0, 0, 0.6017], ["Te", "3a", 0, 0, 0.1937], ["Te", "3a", 0, 0, 0.2999], ["Te", "3a", 0, 0, 0.4097], ["Te", "3a", 0, 0, 0.6949], ["Te", "3a", 0, 0, 0.8017], ["Te", "3a", 0, 0, 0.9081]], "relaxed_in": "r²SCAN+rVV10", "starting_structure": "a calculated one from the Materials Project"}, "ground_state": {"method": "r²SCAN+rVV10", "program": "dft", "energy_above_hull_meV_per_atom": 0, "magnetic_order": "none"}, "notes_on_the_results": {"notes": ["In so narrow a gap the coupling may have inverted the bands, which this calculation doesn't check.", "Without the coupling, neither edge is a threefold level that lies clear of the other bands, so no split-off energy is given.", "Spins at the valence edge: the band's two branches lie 55 meV apart. The edge lies 0.180 Å⁻¹ from Γ, where time reversal makes them meet, and 58 meV higher than the band there. That is more than the splitting, so the edge has been moved by something else, and no linear coefficient describes it. Close to Γ the band's branches part by 2αk, with α of 0.09 eV Å across [0 0 1] and next to nothing along it, which doesn't count as the edge's.", "Spins at the conduction edge: the band's two branches lie 42 meV apart. The edge lies 0.037 Å⁻¹ from the zone-boundary point k = (0, 0, 1.5), where time reversal makes them meet, and 16 meV lower than the band there. Near that point they part by 2αk, with a linear coefficient α of 0.68 eV Å across [0 0 1] and next to nothing along it. The spins circle round the point at right angles to k, in Rashba's pattern. Their component along any one axis makes up at most 50% of their squared length, with each direction of k weighted by its splitting squared. By the same measure, Rashba's pattern makes up 100%."]}, "run_times": {"this_property": ["r²SCAN single point, 2 runs (10 atoms): 10 s (49 k-points) and 19 s (169 k-points) on 4 vCPUs (AMD EPYC).", "r²SCAN single point with band energies, 2 runs (10 atoms, 100 k-points): 12 s (bands at 3 k-points) and 29 s (bands at 48 k-points) on 4 vCPUs (AMD EPYC).", "r²SCAN+SOC single point with band energies (10 atoms, 49 k-points, with a search for the band edges over many further k-points): 2.7 min on 16 vCPUs (AMD EPYC).", "Together these used 48 vCPU-minutes."]}}